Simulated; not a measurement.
{"formula": "RuGe", "space_group": "P2_13", "property": "point defect", "of": {"defect": "Ga on Ge's site"}, "method": {"name": "HSE06 supercell at one k-point, with the atoms held where r²SCAN left them after a search in PBEsol, and corrected for its size", "program": "VASP 6.6.1, with our DFT code for the band gap and the permittivities, and pydefect 0.10.1 for the correction", "known_error": "Only two deep acceptors' levels were checked, which were 0.06 and 0.13 eV deeper than measured."}, "notes": ["This method can miss carriers that trap themselves on low-spin Co in its oxides, so it may miss one on Ru here, and a shallow level may in truth be deep.", "Only the nearest neighbours are listed, so longer bonds may be left out.", "A shallow level's depth isn't the hybrid's own, since the model takes its mass and permittivity from the study in r²SCAN.", "The remaining notes are on the crystal's structure and ground state.", "In an intermetallic compound, boride, carbide or silicide of a transition metal, the gap in r²SCAN can be too wide as well as too narrow."], "caution": "Some of these results are doubtful; see the notes after them.", "values": {"host_band_gap_eV": 0.61, "stable_charges": [0, -1], "transition_levels": [{"charges": "0/-1", "above_valence_band_eV": 0.0, "below_conduction_band_eV": 0.61, "kind": "shallow acceptor"}]}, "structure": {"cell": {"a": 4.854}, "sites": [["Ru", "4a", 0.3727, 0.3727, 0.3727], ["Ge", "4a", 0.6639, 0.6639, 0.6639]], "relaxed_in": "r²SCAN", "starting_structure": "a calculated one from the Materials Project"}, "ground_state": {"method": "r²SCAN", "program": "our DFT code", "energy_above_hull_meV_per_atom": 7, "magnetic_order": "none"}, "notes_on_the_results": {"notes": ["Charges from +1 to −1 were calculated, in a supercell of 64 atoms whose images lie 9.7 Å apart. There, at one mean-value k-point, away from Γ, VASP relaxed six defect structures with PBEsol, and then, with r²SCAN, the best at each charge that the defect held. A relaxation stops, often at its first step in the second functional, once it is predicted to gain under 4 meV more in the first or 8 meV in the second, and that gain is counted. One that runs out of steps may have up to 50 meV left. The size correction (after Kumagai and Oba) uses a static permittivity of 54, from our DFT code's perturbation theory with r²SCAN. That functional gives this crystal a direct gap of only 0.29 eV, so the permittivity is a rough one, from a coarse k-mesh that avoids the points of high symmetry.", "VASP then ran HSE06 on two of the defect's structures and on the perfect cell, with the atoms held. Those are the states that were stable in r²SCAN or might become so, and the hybrid hasn't tested any other charge. The valence-band top is the perfect cell's highest level, moved by r²SCAN's step from its k-point to the true top, and the gap of 0.6 eV is HSE06's by our DFT code.", "As the Fermi level rises through the gap, the defect's charge goes from 0 to −1. (0/−1) is shallow: no deeper state of its hole was found, and a hydrogen-like model with a calculated band mass of 1.7 free-electron masses binds it by under 0.01 eV. No positive state was found to be stable in the gap.", "Counting from the valence-band top, the study from r²SCAN's energies, in the same gap, has (0/−1) shallow, under 0.01 eV from the valence-band top by a hydrogen-like model.", "At a charge of −1, it has 7 Ru at 2.48 to 2.80 Å and 6 Ge at 2.99 Å, where Ge had 7 Ru at 2.45 to 2.80 Å and 6 Ge at 3.02 Å.", "In HSE06 some of the charge is in a band at a charge of 0, so that state is left out.", "These further numbers aren't settled. A state at a charge of 0 isn't counted, since some of the charge is in a band. If it is counted, then by HSE06's own states, at 0 and −1, (0/−1) lies 0.12 eV above the valence-band top. The energy of so spread a hole depends on the cell. At its one k-point, the perfect crystal's highest filled level lies 0.09 eV below the valence-band top, and the hole gains up to 0.14 eV by exchange with itself.", "The remaining notes are on the crystal's structure and ground state.", "Learned potentials relaxed some other structures of this formula and put them higher, and DFT didn't calculate them, so one may still be lower."]}, "run_times": {"this_property": ["Our DFT code, r²SCAN single point (8 atoms, 5×5×5 k-mesh): 4 s on 4 vCPUs (AMD EPYC 9R45).", "Our DFT code, HSE06 single point with band energies, 4 runs (8 atoms, 128 k-points): from 33 s (bands at 2 k-points) to 2.5 min (bands at 15 k-points) on 16 vCPUs (AMD EPYC), summing to 7.3 min.", "Our DFT code, r²SCAN single point with band energies (8 atoms, 250 k-points, bands at 4 k-points): 8 s on 4 vCPUs (AMD EPYC).", "Our DFT code, r²SCAN DFPT permittivity and Born charges with their ground state (8 atoms, 5×5×5 k-mesh): 4.9 min on 4 vCPUs (AMD EPYC).", "Our DFT code, r²SCAN DFPT Γ-point phonons with their ground state (8 atoms, 5×5×5 k-mesh): 17 min on 4 vCPUs (AMD EPYC).", "pydefect, finite-size charge corrections, 6 runs: 2 to 3 s each on 4 vCPUs, summing to 15 s.", "Its runs, timed or not, include those on the perfect crystal, and the semilocal search for the defect's structures."]}}